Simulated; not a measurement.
{"formula": "LaAgAu", "space_group": "Pmma", "property": "Bader charges", "method": {"name": "r²SCAN, with Bader's analysis of the density", "program": "our DFT code", "known_error": "In our tests on over 100 crystals, our DFT code's and VASP's mean charges of an element differed by 0.01 e in the median, and by about 0.3 e at most, in perchlorates, where our DFT code's match a calculation with all the electrons."}, "notes": ["A Bader charge is not an oxidation state: in a salt it's usually smaller, and in an alloy it also counts how the atoms share the space.", "Our own script averages the atoms' charges, and gives any maximum of the density on a bond between two like atoms of a non-metal or metalloid to those atoms.", "Electrons between the atoms, as in an electride, count as an atom's unless the density has a maximum there.", "The values leave out spin–orbit coupling."], "caution": "The crystal's structure or ground state is in some doubt; see the notes after the results.", "structure": {"cell": {"a": 4.743, "b": 3.726, "c": 8.347}, "sites": [["La", "2e", 0.25, 0, 0.2316], ["Ag", "2f", 0.25, 0.5, 0.579], ["Au", "2f", 0.25, 0.5, 0.9092]], "relaxed_in": "r²SCAN", "starting_structure": "a calculated one from the Open Quantum Materials Database"}, "values": {"mean_charges_e": {"La": 1.58, "Ag": -0.58, "Au": -1.0}, "mean_basin_volumes_Å3": {"La": 22.6, "Ag": 25.1, "Au": 26.1}}, "ground_state": {"method": "r²SCAN", "program": "our DFT code", "energy_above_hull_meV_per_atom": 20, "magnetic_order": "none"}, "notes_on_the_results": {"notes": ["The remaining notes are on the crystal's structure and ground state.", "The crystal lies 20 meV per atom above another structure of this formula, one from our own calculations in space group P-62m."]}, "run_times": {"this_property": ["Our DFT code, r²SCAN single point with Bader charges (6 atoms, 630 k-points): 26 s on 4 vCPUs (AMD EPYC)."]}}